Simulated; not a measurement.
{"formula": "LaTa2Ru2", "space_group": "I4/mmm", "property": "orbital make-up of the electronic states", "method": {"name": "r²SCAN, with Löwdin's projections of the states", "program": "our DFT code", "known_error": "In our tests on 61 crystals, our DFT code and VASP agreed within 0.05 eV on a centre and 1 point on a share nine times in ten, but another choice of orbitals often changes a share by 10 to 60% of itself, and typically moves a centre by 0.1 eV, or by 0.3 for an early metal's d and 0.7 for a metal's p."}, "notes": ["Our DFT code projects the states on free atoms' orbitals, made orthogonal by Löwdin's method, and our own script averages over energy, so counts and shares are approximate.", "A shell's centre is the mean energy of the middle 80% of its filled states, over all its element's atoms, and its marks are the means around their 10% and 90% points. Its count includes its share of the bonds, so a formally empty shell has one too.", "Energies are from the Fermi level, and states are counted down to −12 eV, or −17 for La 5d and Ta 5d. A shell may have gaps between its marks, so its centre is a mean and needn't be a level. Weight in a distant band can pull a mark far out, and the centre too.", "Densities of states are of both spins, and are converged to about 5%, except beside narrow peaks and in dips. Those at the Fermi level are averaged over about 0.1 eV, so beside a steep edge they take in its tail.", "The rest of the states lies in shells that aren't named, such as most elements' outer s, or in no orbital, as between the atoms. Most metals' empty p shells aren't projected on, so their neighbours' counts and shares take in part of that weight.", "The d shell of La is wide enough to take in part of the neighbours' states, so its weight in the filled states and at the Fermi level can be too high.", "The f shell of La is empty in the free atom, so its count is mixed in from other states, and its weight in the filled states and at the Fermi level depends much on the projection.", "These states are calculated without spin–orbit coupling, which would split Ta 5d."], "values": {"filled_shells": {"La 5d": {"electrons_per_atom": 2.1, "centre_eV": -2.12, "lower_mark_eV": -4.2, "upper_mark_eV": -0.2}, "La 4f": {"electrons_per_atom": 0.2, "centre_eV": -1.75, "lower_mark_eV": -3.5, "upper_mark_eV": -0.2}, "Ta 5d": {"electrons_per_atom": 3.8, "centre_eV": -2.46, "lower_mark_eV": -4.1, "upper_mark_eV": -0.4}, "Ru 4d": {"electrons_per_atom": 7.3, "centre_eV": -2.69, "lower_mark_eV": -3.9, "upper_mark_eV": -1.2}}, "states_at_the_fermi_level_per_eV_per_atom": 0.74, "mean_states_per_eV_per_atom_in_ranges_from_the_fermi_level": {"−1.5 to 0 eV": 0.76, "−0.3 to 0 eV": 0.85, "0 to 0.3 eV": 0.65, "0 to 1.5 eV": 0.78}, "shares_at_the_fermi_level_percent": {"Ta 5d": 45, "La 5d": 21, "Ru 4d": 21, "La 4f": 2, "the rest": 12}, "states_at_the_fermi_level_per_eV_per_atom_of_its_element": {"La 5d": 0.76, "La 4f": 0.069, "Ta 5d": 0.82, "Ru 4d": 0.38}}, "structure": {"cell": {"a": 4.382, "c": 10.87}, "sites": [["La", "2a", 0, 0, 0], ["Ta", "4d", 0, 0.5, 0.25], ["Ru", "4e", 0, 0, 0.3751]], "relaxed_in": "r²SCAN", "starting_structure": "a calculated one from the Open Quantum Materials Database"}, "ground_state": {"method": "r²SCAN", "program": "our DFT code", "energy_above_hull_meV_per_atom": 86, "magnetic_order": "none"}, "notes_on_the_results": {"notes": ["Within 1.5 eV of the Fermi level the density of states, per eV and atom and averaged over about 0.1 eV, is highest (1.44) at +1.40 eV. Within 1.5 eV of the Fermi level it is lowest (0.53) at +0.80 eV."]}, "run_times": {"this_property": ["Our DFT code, r²SCAN single point with density of states (5 atoms, 9×9×9 k-mesh, 16×16×16 k-mesh for the density of states): 38 s on 4 vCPUs (AMD EPYC)."]}}